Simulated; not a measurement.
{"formula": "RbIn3Cr2O8(OH)6", "space_group": "R-3m", "property": "orbital make-up of the electronic states", "method": {"name": "r²SCAN, with Löwdin's projections of the states", "program": "our DFT code", "known_error": "In our tests on 61 crystals, our DFT code and VASP agreed within 0.05 eV on a centre and 1 point on a share nine times in ten, but another choice of orbitals often changes a share by 10 to 60% of itself, and typically moves a centre by 0.1 eV, or by 0.3 for an early metal's d and 0.7 for a metal's p."}, "notes": ["Our DFT code projects the states on free atoms' orbitals, made orthogonal by Löwdin's method, and our own script averages over energy, so counts and shares are approximate.", "A shell's centre is the mean energy of the middle 80% of its filled states, over all its element's atoms, and its marks are the means around their 10% and 90% points. Its count includes its share of the bonds, so a formally empty shell has one too.", "What a shell has below the lowest energy that is counted, as in the 2s bands of N, O and F, is left out, so its count can be short.", "Energies are from the valence-band top, and states are counted down to −12 eV, or −17 for Rb 4p and In 5s. A shell may have gaps between its marks, so its centre is a mean and needn't be a level. Weight in a distant band can pull a mark far out, and the centre too.", "The shares of the highest filled and the lowest empty state are means over any states that are degenerate with them. Those within 0.3 eV can differ, since a flatter band nearby can outweigh that state.", "The rest of the states lies in shells that aren't named, such as most elements' outer s, or in no orbital, as between the atoms. Most metals' empty p shells aren't projected on, so their neighbours' counts and shares take in part of that weight.", "These states are calculated without spin–orbit coupling, which would split In 5p and Rb 4p.", "The remaining notes are on the crystal's structure and ground state.", "In a chromate or an alkali metal's vanadate, the gap in r²SCAN can be too wide, as four were by 15 to 23% in our tests."], "values": {"filled_shells": {"Rb 4p": {"electrons_per_atom": 6.0, "centre_eV": -7.69, "lower_mark_eV": -7.8, "upper_mark_eV": -7.3}, "In 5s": {"electrons_per_atom": 0.5, "centre_eV": -5.28, "lower_mark_eV": -6.1, "upper_mark_eV": -2.9}, "In 5p": {"electrons_per_atom": 0.7, "centre_eV": -3.54, "lower_mark_eV": -5.8, "upper_mark_eV": -1.4}, "Cr 3d": {"electrons_per_atom": 3.9, "centre_eV": -3.57, "lower_mark_eV": -4.4, "upper_mark_eV": -2.8}, "O 2p": {"electrons_per_atom": 4.8, "centre_eV": -2.19, "lower_mark_eV": -5.1, "upper_mark_eV": -0.5}, "H 1s": {"electrons_per_atom": 0.3, "centre_eV": -5.21, "lower_mark_eV": -6.2, "upper_mark_eV": -3.9}}, "shares_within_0.3_eV_of_the_valence_band_top_percent": {"O 2p": 98, "the rest": 2}, "shares_within_0.3_eV_of_the_conduction_band_bottom_percent": {"Cr 3d": 53, "O 2p": 39, "In 5p": 2, "In 5s": 1, "H 1s": 1, "the rest": 5}, "shares_of_the_highest_filled_state_percent": {"O 2p": 96, "the rest": 4}, "shares_of_the_lowest_empty_state_percent": {"Cr 3d": 53, "O 2p": 35, "In 5p": 4, "In 5s": 1, "H 1s": 1, "the rest": 6}}, "structure": {"cell": {"a": 7.836, "c": 18.055}, "sites": [["Rb", "3a", 0, 0, 0], ["In", "9d", 0.5, 0, 0.5], ["Cr", "6c", 0, 0, 0.3142], ["O", "6c", 0, 0, 0.4041], ["O", "18h", 0.1137, 0.8863, 0.7181], ["O", "18h", 0.128, 0.872, 0.1349], ["H", "18h", 0.1385, 0.8615, 0.5512]], "relaxed_in": "r²SCAN", "starting_structure": "a calculated one from the Materials Cloud three-dimensional crystals database, as copied in the data set Massive Atomic Diversity"}, "ground_state": {"method": "r²SCAN", "program": "our DFT code", "energy_above_hull_meV_per_atom": 1, "magnetic_order": "none"}, "notes_on_the_results": {"notes": ["The highest energy at which Rb 4p holds most of the states is −7.64 eV, and the next band begins 1.35 eV above that."]}, "run_times": {"this_property": ["Our DFT code, r²SCAN single point with density of states (26 atoms, 4×4×4 k-mesh, 9×9×9 k-mesh for the density of states): 20 s on 16 vCPUs (AMD EPYC)."]}}